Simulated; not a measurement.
{"subject": "Segregation of Br to the coincidence interface of Mo(001) with TiN(001)", "series": ["Guests at the coincidence interface of Mo(001) with TiN(001), in which the guest changes", "Br at the interfaces of Mo (bcc), in which the other material or the faces that meet changes"], "method": "Plane-wave PAW r²SCAN, at a cutoff of 510 eV, with no spin–orbit coupling, zero-point energy or entropy. The periodic cell has 146 sites and one guest for every 0.79 nm² of the interface, 8.9 Å from its images. Its size is fixed, and its second interface, whose atoms are held, is 15.0 Å away across the Mo. The learned potential PET-MAD proposed forms at the interface from 28 starts. r²SCAN relaxed 5 of those forms, mostly the likeliest to be lowest. The perfect crystal, in a cell of 128 sites, was searched likewise. The starts had the guest both on sites and in holes, and an atom that it replaces goes to the perfect crystal. The interface has more symmetry than the whole cell, so some of the forms that were relaxed may be near copies. Only the lowest of any that match is listed. A guest beside a vacancy wasn't tried, and a large one may lie lower there. Nor was it tried on the sites of the TiN or inside that, where it may lie lower. Relaxations ran to 0.015 eV/Å, looser than the program's default, on 5 k-points with a Gaussian smearing of 0.25 eV. Each energy is a single point on 33 k-points, at a smearing of 0.15 eV, with a search for lower electronic states, extrapolated to no smearing. In those the program solves a few k-points and interpolates to the rest, which isn't its default, and the search's trials take a coarser mesh. The other cells' meshes are about as dense. The other methods are such single points on r²SCAN's lowest structures, scaled to their own volume of Mo: PBEsol (480 eV, lengths × 0.9932) and RPBE (480 eV, lengths × 1.008). Neighbours are an element's atoms up to 1.25 times as far as its nearest. A segregation energy is a form's energy less that of the guest's lowest form in the perfect crystal, so a negative one means that the interface binds it. Whether the guest would dissolve or precipitate isn't tested.", "known_errors": "In our tests on 6 cases at interfaces, twice the area moved the lowest segregation energy by 0.04 eV on average (8% of the mean size, and at most 0.11 eV), and the change in the work of separation by 0.07 eV on average (8% of the mean size, and at most 0.18 eV). Harder searches on other potentials found a form over 0.05 eV lower, in the bulk or at the interface, in none of 20 random cases, and on the faces in 4 of 20. None of those tests had a compound wire or SiO2. ", "lab_check": "Too few measurements could be compared to pass or fail our segregation energies at interfaces. Against the only one, a loosely measured enthalpy at Al's interface with Al₂O₃, r²SCAN bound the guest too weakly, by 57% of the measured size.", "clean_interface": {"method": "r²SCAN", "surface_cells_of_wire_and_partner": [8, 9], "angle_between_their_shortest_lattice_vectors_deg": 45.0, "wire_strain_percent": 0, "partner_principal_strains_percent": [-0.7, -0.7], "wire_thickness_A": 15.0, "partner_thickness_A": 8.7, "wire_atoms_in_a_full_layer": 8, "wire_atoms_added_at_the_interface": 2, "wires_outer_layers": [{"atoms": 10, "spacing_from_the_partners_first_layer_A": 2.23}], "pairs_across_the_interface": {"Mo-N": {"shortest_A": 2.03, "within_2.7_A": {"pairs_per_nm2": 11.3, "mean_A": 2.19}}, "Mo-Ti": {"shortest_A": 2.56, "within_3.77_A": {"pairs_per_nm2": 46.6, "mean_A": 3.04}}}, "work_of_separation_J_m2": 2.38, "parted_face": "The faces keep the interface's own arrangement or number of atoms, so they aren't both perfect.", "work_of_adhesion_against_a_perfect_face_J_m2": 2.26, "work_of_parting_one_layer_within_the_wire_J_m2": 4.89, "found_by": "learned potentials' searches over translations and the number of the wire's atoms, with the lowest forms relaxed in r²SCAN. The orientation and termination were chosen, and the interface was kept sharp."}, "in_the_perfect_crystal": [{"form": "in place of Mo", "r²SCAN": {"site_without_the_guest": {"neighbours": "14 Mo at a mean 2.91 Å", "Voronoi_volume_A3": 15.6}, "guest_to_neighbours_A": {"Mo": [2.75, 2.75, 2.75, 2.75, 2.75, 2.75, 2.76, 2.76, 3.2, 3.2, 3.2, 3.2, 3.2, 3.2]}, "guest_Voronoi_volume_A3": 16.1, "largest_move_of_the_host_A": 0.05, "guest_Bader_charge_e": -0.71}}], "at_the_interface": [{"form": "in place of Mo, 1.8 Å from the plane", "r²SCAN": {"site_without_the_guest": {"neighbours": "1 Ti at a mean 2.56 Å, 9 Mo at a mean 2.73 Å and 4 N at a mean 3.54 Å", "Voronoi_volume_A3": 15.3}, "guest_off_that_site_A": 0.47, "guest_to_neighbours_A": {"Ti": [2.6], "Mo": [2.82, 2.83, 2.85, 2.86, 2.88, 2.91, 2.92, 2.95, 3.21], "N": [3.13, 3.14, 3.14, 3.15]}, "guest_Voronoi_volume_A3": 17.6, "largest_move_of_the_host_A": 0.51, "guest_Bader_charge_e": -0.71, "segregation_energy_eV": -3.02}}, {"form": "in place of Mo, 1.5 Å from the plane", "r²SCAN": {"site_without_the_guest": {"neighbours": "1 N at a mean 2.32 Å, 7 Mo at a mean 2.81 Å and 4 Ti at a mean 3.15 Å", "Voronoi_volume_A3": 16.3}, "guest_off_that_site_A": 0.63, "guest_to_neighbours_A": {"Mo": [2.54, 2.55, 2.72, 2.72, 2.76, 2.76, 3.12], "Ti": [2.76], "N": [2.97, 3.53, 3.54]}, "guest_Voronoi_volume_A3": 16.8, "largest_move_of_the_host_A": 0.25, "guest_Bader_charge_e": -0.78, "segregation_energy_eV": -2.3}}, {"form": "in place of Mo, 1.3 Å from the plane (the roomiest site)", "r²SCAN": {"site_without_the_guest": {"neighbours": "1 N at a mean 2.35 Å, 9 Mo at a mean 3.00 Å and 4 Ti at a mean 3.19 Å", "Voronoi_volume_A3": 17.7}, "guest_off_that_site_A": 0.31, "guest_to_neighbours_A": {"Mo": [2.57, 2.57, 2.57, 2.57, 3.16], "N": [2.82], "Ti": [3.45, 3.45, 3.45, 3.46]}, "guest_Voronoi_volume_A3": 18.8, "largest_move_of_the_host_A": 0.19, "guest_Bader_charge_e": -0.58, "segregation_energy_eV": -2.07}}, {"form": "in place of Mo, 0.8 Å from the plane (the tightest site)", "r²SCAN": {"site_without_the_guest": {"neighbours": "1 N at a mean 2.03 Å and 4 Mo at a mean 2.58 Å", "Voronoi_volume_A3": 15.1}, "guest_off_that_site_A": 0.46, "guest_to_neighbours_A": {"Mo": [2.39, 2.43, 2.61, 2.61], "N": [2.58], "Ti": [2.97, 2.98, 3.41, 3.41]}, "guest_Voronoi_volume_A3": 16.2, "largest_move_of_the_host_A": 0.16, "guest_Bader_charge_e": -0.75, "segregation_energy_eV": -1.62}}], "lowest_form": {"segregation_energy_eV": {"r²SCAN": -3.02, "PBEsol": -2.44, "RPBE": -2.57}, "agreement": "The methods agree on the sign. In r²SCAN, PBEsol and RPBE the interface binds the guest. They span 0.58 eV, or 19% of the largest."}, "cohesion": {"method": "The cell is parted between its two materials by 13 Å of vacuum, with a dipole correction, and relaxed. The change in the work of separation is the guest's energy on the faces less that in its lowest form at the interface (Rice and Wang's measure), so a positive one strengthens it and a negative one embrittles it. This is ideal brittle parting, with no plasticity, and it matters only as far as the guest gathers there. r²SCAN relaxed 4 of the potential's forms on the faces. Some places that would also draw an added Mo atom out of the perfect crystal aren't counted for an added guest. The two materials stay joined at the cell's second interface.", "lab_check": "This sort missed its lab check, of the sign of a guest's effect on adhesion. With the guest in the lowest form that counted on either face, r²SCAN (in some cases r²SCAN+rVV10) had the right sign in 12 of 13 cases where it lowers a measured adhesion, and in 6 of 11 where it raises one (3 of 11 before we found values on oxides' faces unsound, and stopped counting them). With the guest kept on the wire's face those were 9 of 13 and 9 of 11. Most of the measurements are loose, and a bare face can be far more reactive than a real one.", "with_the_guest_on_the_face_of_the_wire": {"form": "0.8 Å beyond the outermost plane of the face of Mo, with one Mo site left empty 1.8 Å away", "r²SCAN": {"site_without_the_guest": {"neighbours": "5 Mo at a mean 2.62 Å"}, "guest_off_that_site_A": 1.75, "guest_to_neighbours_A": {"Mo": [2.65, 2.65]}, "largest_move_of_the_host_A": 0.16, "guest_Bader_charge_e": -0.62, "change_in_work_function_eV": 0.31, "segregation_energy_eV": -6.92}, "change_in_work_of_separation_eV_per_guest": {"r²SCAN": -3.9, "PBEsol": -3.64, "RPBE": -3.89}, "at_this_coverage": {"r²SCAN": {"J_m2": -0.79, "percent_of_the_clean_work": -33.1}}, "agreement": "The methods agree on the sign. In r²SCAN, PBEsol and RPBE it lowers the work of separation of the interface. They span 0.26 eV, or 7% of the largest."}, "with_the_guest_on_the_face_of_the_other_material": {"form": "added, 2.6 Å beyond the outermost plane of the face of TiN", "r²SCAN": {"guest_to_neighbours_A": {"Ti": [2.52], "N": [3.37, 3.37, 3.39, 3.39]}, "largest_move_of_the_host_A": 0.23, "guest_Bader_charge_e": -0.68, "change_in_work_function_eV": 1.49, "segregation_energy_eV": -5.98}, "change_in_work_of_separation_eV_per_guest": {"r²SCAN": -2.96, "PBEsol": -2.46, "RPBE": -2.99}, "at_this_coverage": {"r²SCAN": {"J_m2": -0.6, "percent_of_the_clean_work": -25.1}}, "agreement": "The methods agree on the sign. In r²SCAN, PBEsol and RPBE it lowers the work of this parting, which isn't the easiest. They span 0.53 eV, or 18% of the largest."}}, "structure": {"about": "The lowest form at the interface, relaxed in r²SCAN, in Å, from the guest outwards. The interface is normal to z.", "cell": [[6.301, 6.301, 0.0], [-6.301, 6.301, 0.0], [-0.391, -0.391, 23.641]], "atoms": "Br 0.00 0.00 0.00; Ti -0.03 0.00 2.60; Mo 1.61 1.64 -1.64; Mo 1.61 -1.65 -1.64; Mo -1.67 1.63 -1.63; Mo -1.67 -1.64 -1.64; Mo 2.88 -0.01 0.09; Mo -0.03 2.91 0.08; Mo -0.03 -2.92 0.08; Mo -2.95 -0.01 0.08; N 2.08 -0.01 2.34; N -0.03 -2.11 2.32; N -0.03 2.10 2.34; N -2.13 -0.01 2.31; Mo -0.03 -0.01 -3.21; Ti 2.01 2.03 2.54; Ti 2.01 -2.05 2.53; Ti -2.06 -2.04 2.52; Ti -2.07 2.03 2.53; Mo 3.09 -0.01 -3.20; Mo -0.03 3.11 -3.20; Mo -0.03 -3.13 -3.20; Mo -3.15 -0.01 -3.19; N -0.03 -0.01 4.62; Mo 4.03 2.23 0.55; Mo 2.21 4.05 0.55; Mo 4.04 -2.24 0.56; Mo 2.21 -4.07 0.55; Ti 4.22 -0.01 2.50; Ti -0.03 4.24 2.50; Ti -0.03 -4.26 2.51; Ti -4.28 0.00 2.51; Ti -0.02 -2.11 4.58; Ti -2.13 0.00 4.58; Ti 2.08 -0.01 4.61; Ti -0.03 2.10 4.61; Mo 1.54 1.57 -4.79; Mo 1.54 -1.58 -4.79; Mo -1.60 1.57 -4.79; Mo -1.60 -1.58 -4.79; Mo 4.80 -1.48 -1.72; Mo 4.80 1.46 -1.73; Mo 1.44 4.82 -1.73; Mo 1.44 -4.84 -1.73; N 4.17 -2.11 2.58; N 2.08 -4.20 2.57; N -2.13 -4.21 2.56; N -4.23 -2.11 2.56; Mo 3.12 3.15 -3.14; Mo 3.12 -3.16 -3.15; N -2.13 -2.11 4.58; N 2.08 2.10 4.61; N 2.08 -2.11 4.61; N -2.13 2.10 4.61; N 4.17 -0.01 4.62; N -0.03 -4.20 4.61; N -0.03 4.19 4.62; N -4.22 -0.01 4.61; Mo 6.27 -0.01 0.09; Mo -0.03 -0.01 -6.32; Ti 4.17 -2.11 4.60; Ti 2.08 -4.20 4.60; Ti -2.13 -4.21 4.58; Ti -4.23 -2.11 4.58; Ti -0.04 -0.02 6.68; N -0.03 -6.31 2.42; Mo 4.69 -1.59 -4.78; Mo 4.69 1.57 -4.79; Mo 1.55 4.71 -4.79; Mo 1.55 -4.73 -4.79; N 2.08 0.00 6.73; N -0.02 -2.11 6.72; N -0.03 2.10 6.72; N -2.13 0.00 6.72; Mo 3.11 -0.01 -6.34; Mo -0.03 3.13 -6.34; Mo 6.27 -0.01 -3.27; Mo -0.03 -3.15 -6.34; Mo -3.17 -0.01 -6.34; Ti 2.10 2.12 6.73; Ti -2.14 -2.12 6.73; Ti 2.11 -2.11 6.75; Ti -2.13 2.13 6.75; Mo 3.12 3.14 -6.32; Mo 3.12 -3.16 -6.32; Ti -0.03 -6.31 4.66; Ti -0.05 -4.19 6.74; Ti -4.21 -0.02 6.74; Ti 4.17 -0.02 6.79; Ti -0.04 4.20 6.79; N 2.07 -4.20 6.72; N 4.18 -2.10 6.77; N -2.13 -4.22 6.75; Mo 1.55 1.57 -7.94; N -4.24 -2.11 6.75; Mo 1.54 -1.59 -7.95; Mo -1.61 1.56 -7.95; Mo -1.61 -1.58 -7.97; N -0.04 -0.02 8.89; Mo 6.27 0.00 -6.35; Ti 2.02 0.04 8.79; Ti 0.02 2.04 8.79; Ti -0.01 -2.09 8.81; Ti -2.11 0.02 8.81; N -2.12 -2.09 8.69; N -0.03 -6.31 6.73; Mo 4.69 -1.58 -7.89; Mo 4.70 1.58 -7.94; Mo 1.55 4.72 -7.94; N 2.10 2.13 8.88; Mo 1.55 -4.73 -7.95; N 2.09 -2.13 8.90; N -2.15 2.12 8.90; Mo -0.04 -0.01 -9.49; N -0.04 -4.17 8.89; N -4.19 -0.02 8.89; N 4.16 -0.03 9.00; N -0.06 4.19 9.00; Mo 3.11 0.00 -9.47; Mo -0.02 3.13 -9.47; Ti 2.03 -4.25 8.80; Mo -0.03 -3.15 -9.49; Mo -3.17 -0.01 -9.49; Ti 4.18 -2.09 8.89; Ti -2.12 -4.25 8.89; Ti -4.28 -2.10 8.89; Mo 3.13 3.15 -9.48; Mo 3.11 -3.17 -9.48; Ti 0.04 -6.24 8.76; Mo -0.36 -0.34 11.05; Mo 1.54 1.56 -11.11; Mo 1.53 -1.58 -11.12; Mo -1.60 1.55 -11.12; Mo 6.28 0.00 -9.47; Mo -1.61 -1.58 -11.16; Mo 2.96 -0.50 11.09; Mo -0.52 2.98 11.09; Mo -0.37 -3.65 11.04; Mo -3.68 -0.35 11.04; Mo 2.63 2.65 11.03; Mo 2.89 -3.39 11.05; Mo 4.69 -1.59 -10.93; Mo 4.70 1.59 -11.08; Mo 1.57 4.72 -11.08; Mo 1.55 -4.73 -11.11; Mo 5.70 -0.58 11.12"}, "run_times": ["relaxations with the learned potential PET-MAD, which propose the guest's sites, 3 runs (128 to 146 atoms): 70 to 289 s each on 16 vCPUs (Intel Xeon).", "r²SCAN relaxation, 11 runs (128 to 146 atoms): 151 to 1,154 s each on 8 vCPUs (AMD EPYC, Intel Xeon).", "r²SCAN single point, with a search for lower electronic states, in the DFT code, 3 runs (128 to 146 atoms): 35 to 78 s each on one H200.", "r²SCAN single point, with a search for lower electronic states, in the DFT code, 6 runs (128 to 146 atoms): 790 to 1,759 s each on 16 vCPUs (AMD EPYC, Intel Xeon).", "PBEsol stresses of the perfect crystal, for its lattice, in the DFT code (1 atoms): 5 s on 16 vCPUs (AMD EPYC).", "PBEsol single point, with a search for lower electronic states, in the DFT code, 7 runs (128 to 147 atoms): 28 to 48 s each on one H100.", "PBEsol single point, with a search for lower electronic states, in the DFT code (128 atoms): 269 s on 16 vCPUs (AMD EPYC).", "RPBE stresses of the perfect crystal, for its lattice, in the DFT code (1 atoms): 4 s on 16 vCPUs (AMD EPYC).", "RPBE single point, with a search for lower electronic states, in the DFT code, 5 runs (128 to 147 atoms): 23 to 39 s each on one H100.", "RPBE single point, with a search for lower electronic states, in the DFT code (128 atoms): 164 s on 16 vCPUs (AMD EPYC).", "RPBE single point, with a search for lower electronic states, in the DFT code, 2 runs (146 atoms): 24 to 34 s each on one H200.", "r²SCAN relaxation (146 atoms): 21 s on one H200.", "r²SCAN relaxation, 5 runs (146 to 147 atoms): 19 to 41 s each on one H100.", "r²SCAN single point, with a search for lower electronic states, in the DFT code, 3 runs (146 to 147 atoms): 80 to 98 s each on one H100."]}